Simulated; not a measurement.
{"formula": "PdPt5Bi", "space_group": "P4/mmm", "property": "optical response and colour of a metal", "method": {"name": "r²SCAN", "program": "dft", "known_error": "In our tests on 21 metals, its reflectance near 633 nm missed the measured one by 4 percentage points in the median, but by 19 to 28 in copper, TiN and AuAl₂, and in an earlier test by 38 in VN."}, "notes": ["The spectrum is that of independent particles, without local fields or spin–orbit coupling. The free electrons' damping isn't calculated, but taken as 0.1 eV. The transitions between bands are smeared by 0.1 eV, and their lifetimes, which would smooth peaks and dips, are left out.", "A reflectance is a flat surface's at normal incidence, and the colour is that of its mirror reflection in daylight. They and ε are means over polarisations. The film is free-standing and has that mean ε, and the sunlight is AM1.5G. The sphere is far smaller than the wavelength, and a value for a range is a mean over photon energy.", "The lowest plasmon is taken as the first energy at which ε₁ rises through zero with an ε₂ under 2, or under 5 if that zero is sharp. The strongest peak of energy loss can lie far higher. Over 8 eV ε₁ often grazes zero, so the plasmon can be many eV wide, and another zero could have counted. Its energy hasn't been tested against measurement."], "structure": {"cell": {"a": 3.878, "c": 8.2}, "sites": [["Pd", "1a", 0, 0, 0], ["Pt", "1c", 0.5, 0.5, 0], ["Pt", "4i", 0, 0.5, 0.2482], ["Bi", "1d", 0.5, 0.5, 0.5]], "relaxed_in": "r²SCAN", "starting_structure": "a calculated one from the Alexandria database"}, "values": {"unscreened_plasma_energy_of_free_electrons_eV": 5.69, "least_unscreened_plasma_energy_over_polarisations_eV": 4.96, "polarisation_of_plasmon_and_onset": "across c", "lowest_plasmon_eV": 23.31, "interband_onset_eV": null, "reflectance_percent": {"450 nm": 62, "550 nm": 69, "633 nm": 70, "650 nm": 70}, "permittivity_at_633_nm": {"ε1": -15, "ε2": 24}, "interband_ε2": {"0.5 eV": 148, "0.75 eV": 73, "1 eV": 49, "1.25 eV": 44, "1.5 eV": 31, "2 eV": 23, "3 eV": 13, "5 eV": 5.7}, "plasmonic_quality_−ε1/ε2_at_633_nm": 0.62, "colour_CIELAB": {"L*": 86, "a*": 0, "b*": 5, "C*": 5}, "sunlight_absorbed_by_an_opaque_piece_percent": 27, "daylight_through_a_10_nm_film_percent": 20, "width_of_hyperbolic_range_eV": 0.0, "absorption_of_a_small_sphere_in_water_um2_per_um3": {"400 to 700 nm": 14, "700 to 1350 nm": 3.0}, "mean_interband_ε2_from_800_to_2500_nm": 60}, "ground_state": {"method": "r²SCAN", "program": "dft", "energy_above_hull_meV_per_atom": 56, "magnetic_order": "none"}, "notes_on_the_results": {"notes": ["The free electrons' plasma energy is 5.69 eV (6.0 across c and 5.0 along c). The plasmon is given for light polarised across c, where the crystal conducts best. That polarisation's ε₁ first rises through zero at 8.06 eV, but with an ε₂ of 3.1 that is too damped to count as a plasmon. With such a loss a zero counts only if its width is under a fifth of its energy, and this one's width is 5.03 eV. The lowest zero that is sharp, or has little loss, is the plasmon at 23.31 eV.", "For light polarised across c, the ε₂ of the transitions between bands is already over 1 at 0.3 eV, the lowest energy that is looked at, so no onset is given. A clear window, in which it stays under 1 just above the plasmon, is looked for only where the plasmon lies under 5 eV.", "At 633 nm, depending on the polarisation, it reflects 68% across c and 73% along c, a contrast of 5 points.", "The absorption of a small sphere of it in water has no strong, clear peak between 0.5 and 5 eV, but rises to 93 μm² per μm³ by 5 eV. The sphere's plasmon needs ε₁ near −3.5 and a small ε₂.", "From 6.24 eV to 6.36 eV, ε₁ is negative for one polarisation and positive for another. But to count as hyperbolic it has to be larger in size than ε₂ in both, and no such range is 0.05 eV wide. Within that stretch it comes nearest at 6.28 eV, where ε is −1.3 + 4.7i across c and 0.12 + 4.7i along c."]}, "run_times": {"this_property": ["r²SCAN single point with independent-particle optics (7 atoms, 486 k-points, 130 bands, k·p interpolation between the k-points): 81 s on 4 vCPUs (Intel Xeon)."]}}